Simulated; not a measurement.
{"material": "amorphous SiO₂/largely crystalline HfO₂ with an oxide layer of 50% Ge and 50% Pm", "family": "dipole layers between amorphous silica and largely crystalline hafnia", "design": {"dopant": "Pm", "codopant": "Ge", "share": 50}, "added_cations_1e14_per_cm2": {"Ge": 3.63, "Pm": 3.63}, "method": "Learned potentials made this structure. NEP89 quenched the two films, and PET-MAD relaxed them, and then, with every mass set to 25 u, melted the middle of the stack at 5000 K, held it at 3200 K for 4.5 ps, cooled it to 1400 K in 9 ps and then to 100 K, and relaxed it. r²SCAN in our DFT code at 500 eV (PAW, Γ point, dipole correction) then relaxed it for up to 12 steps, towards 0.12 eV/Å. Atoms tagged 0 stayed where the potentials put them, and those tagged 2 moved as one body. The undoped stacks' and crystalline oxides' values were calculated beforehand in our DFT code, with the same PAW files. A threshold shift is the vacuum step of a blank, which is the same stack with a layer of HfO₂, less this stack's. The learned potential is poor for open 4f shells, so it melted La in place of Pm, and only the DFT relaxation tells the two apart. There Pm is trivalent, with its 4f electrons held in the core, so their levels are left out of the gap.", "check_against_measurements": "This method missed its check: for six elements, differences between mean shifts were 0.32 V off, where 0.25 was allowed and predicting no change gives 0.44. That supports a large change's direction, and not its size. The other quantities are unchecked. No measured shift was compared for Ge. No measured shift was compared for Pm.", "limits": "There is no silicon channel, gate metal or fixed charge, and the layer was put at the interface by hand. The potentials have no explicit long-range electrostatics. PET-MAD's energies favour large dipoles more than r²SCAN's do, so it probably exaggerates differences between layers. The slab's free faces can set its gap. The melt's height is fixed by an assumed volume for each oxide, which the added thickness mostly repeats.", "note": "This is one small glass. Its step scatters from glass to glass by 0.6 to 1.2 V, depending on the layer, so only the mean of many is a prediction. A state's shares are as our DFT code divides it among the atoms, and another division would give other shares.", "caution": "Some of these results are doubtful; see the notes after them.", "zero_of_the_shifts": "The blank only adds HfO₂ to HfO₂, which should shift nothing, yet its vacuum step lies 0.26 ± 0.05 V from that of the stack with no layer, for an unknown cause. So the zero of these shifts is unsure by about that much, and those from the blank were mostly more negative than the measured ones. This layer's mean shift is negative from the blank and positive from the stack with no layer, so the calculation doesn't show which way it moves a threshold.", "threshold_shift_of_all_cells_V": {"mean": -0.233, "standard_error": 0.072, "cells": 126, "mean_from_the_stack_with_no_layer": 0.036}, "r2SCAN": {"vacuum_step_hafnia_less_silica_eV": -1.764, "slab_gap_eV": 3.85, "highest_filled_state_shares": {"O": 0.93, "Si": 0.02, "Hf": 0.01, "Pm": 0.03, "Ge": 0.01}, "lowest_empty_state_shares": {"O": 0.42, "Si": 0.0, "Hf": 0.54, "Pm": 0.01, "Ge": 0.03}, "threshold_shift_V": -0.094, "largest_force_left_eV_per_angstrom": 0.067, "dopants": {"Ge": {"effective_coordination_number": 4.1, "oxygen_bond_angstrom": 1.769, "share_of_its_oxygens_on_Si": 0.2, "share_of_its_oxygens_on_Hf": 0.6}, "Pm": {"effective_coordination_number": 4.8, "oxygen_bond_angstrom": 2.334, "share_of_its_oxygens_on_Si": 0.41, "share_of_its_oxygens_on_Hf": 0.41}}, "Si_O_Si_bridges": 45, "oxygens_on_one_Si": 7, "O_O_bonds": 0}, "structure_from_the_learned_potentials": {"cell_angstrom": [10.5, 10.5, 29.0], "elements": "O O Si O Si O O O O O Si Si O O O O O O O Si O O Si O O O O O Si O O O O Si O Si O Si O O Si O O O Si O O O Si O Si Si Si Si Si O O O O O O O O O Si Si Si Si O Si O Si Hf O O O Hf Hf O O O O O O Hf Hf O O O O O O O O O O O O O O O Hf Hf O O Hf Hf O O Hf Hf O O O Hf O O Hf Hf Hf O Hf O O O O O Hf O O Hf Hf O Hf O O O O Hf Hf O O Hf Hf Pm O Pm O O O O O O Ge Ge Pm O O O Ge O O O Pm Ge O", "tags": "0001001101111000001110110011010100000101011001001011111111001111100000001122122121212221211112212222221121111222212211221121211222112111121211121111111111111111111111", "positions_angstrom": [[3.497, 2.172, 6.132], [4.709, 10.22, 8.459], [0.591, 2.062, 8.494], [7.41, 2.541, 9.12], [2.102, 1.363, 6.142], [1.678, 7.81, 5.034], [0.738, 1.998, 10.116], [3.36, 4.04, 11.687], [9.574, 1.588, 8.15], [8.582, 0.56, 10.375], [6.814, 3.946, 9.546], [9.263, 4.987, 11.294], [5.462, 3.779, 10.424], [1.025, 2.388, 5.477], [9.637, 4.157, 6.225], [4.038, 8.484, 5.686], [7.383, 0.137, 8.101], [5.687, 0.768, 6.292], [9.805, 7.625, 12.979], [3.807, 3.667, 10.201], [10.041, 5.938, 10.222], [10.448, 8.305, 8.767], [4.518, 1.058, 9.444], [7.848, 4.609, 10.581], [1.365, 6.654, 7.415], [8.922, 6.267, 7.846], [8.478, 7.834, 10.482], [2.313, 7.486, 9.639], [2.509, 8.99, 5.792], [8.572, 9.74, 12.517], [2.26, 10.498, 5.267], [3.347, 2.064, 10.054], [4.19, 7.248, 8.063], [8.236, 1.189, 8.969], [9.948, 6.637, 5.499], [6.011, 10.142, 7.433], [7.526, 5.428, 5.805], [3.67, 6.543, 9.44], [5.747, 3.474, 6.207], [7.181, 1.48, 12.459], [4.978, 2.168, 6.746], [4.918, 6.857, 17.489], [10.346, 3.87, 11.629], [4.911, 2.234, 8.39], [9.001, 5.64, 6.354], [7.003, 7.796, 12.776], [5.216, 6.1, 6.167], [1.629, 1.094, 7.691], [0.53, 2.417, 11.686], [0.963, 3.523, 7.854], [5.781, 8.541, 13.678], [9.412, 7.099, 9.261], [5.619, 0.967, 12.346], [3.258, 3.099, 13.175], [8.501, 8.17, 12.129], [4.572, 7.496, 13.574], [6.108, 8.693, 15.299], [1.802, 2.418, 12.672], [6.573, 4.87, 8.26], [2.074, 9.091, 7.345], [4.576, 2.062, 12.912], [5.399, 0.691, 10.744], [9.925, 1.45, 12.399], [5.491, 10.035, 13.092], [8.551, 0.735, 11.968], [6.244, 4.941, 6.653], [4.938, 7.596, 6.695], [1.471, 7.997, 8.34], [6.199, 8.6, 6.967], [1.042, 6.544, 5.816], [1.518, 5.007, 5.532], [0.704, 3.779, 6.252], [9.959, 3.682, 19.891], [4.453, 0.002, 20.322], [6.369, 6.494, 22.151], [9.869, 3.971, 21.961], [9.987, 9.695, 19.654], [8.119, 5.379, 22.443], [8.114, 9.258, 23.897], [2.537, 4.567, 17.769], [6.369, 3.97, 21.959], [5.392, 1.314, 16.014], [2.868, 6.494, 22.152], [6.281, 1.251, 18.75], [4.618, 5.38, 22.443], [1.117, 0.131, 22.429], [8.122, 6.819, 23.963], [8.26, 2.696, 19.969], [9.868, 1.251, 22.143], [4.615, 7.91, 19.953], [8.424, 5.315, 20.344], [3.127, 9.501, 18.28], [7.75, 2.796, 16.834], [4.616, 9.259, 23.9], [4.618, 6.818, 23.966], [2.886, 1.608, 17.404], [6.366, 9.222, 21.947], [4.616, 4.005, 23.912], [9.868, 6.497, 22.141], [4.616, 1.563, 23.957], [9.869, 9.225, 21.945], [6.369, 7.969, 23.533], [2.766, 4.243, 19.702], [4.566, 5.236, 20.29], [2.868, 9.22, 21.946], [2.898, 1.132, 19.3], [9.191, 6.653, 19.103], [8.407, 7.061, 15.235], [7.311, 7.665, 19.875], [1.117, 5.379, 22.442], [9.869, 7.967, 23.528], [1.119, 4.005, 23.914], [1.118, 1.563, 23.959], [8.128, 10.29, 20.305], [2.868, 7.968, 23.534], [2.867, 1.246, 22.141], [1.379, 2.629, 19.638], [4.333, 8.715, 16.749], [9.868, 2.713, 23.541], [6.368, 2.712, 23.539], [7.99, 0.154, 16.527], [7.886, 8.45, 16.531], [8.117, 4.005, 23.915], [6.185, 9.141, 17.794], [2.866, 3.97, 21.958], [4.148, 2.648, 19.774], [10.262, 0.548, 18.228], [4.616, 0.13, 22.427], [1.113, 6.818, 23.963], [6.368, 1.246, 22.145], [5.863, 6.426, 19.167], [6.282, 9.518, 19.775], [8.118, 1.563, 23.961], [2.676, 8.562, 19.977], [1.433, 10.37, 20.265], [9.204, 4.608, 15.261], [1.043, 5.155, 20.352], [1.117, 9.258, 23.899], [7.607, 4.769, 16.505], [8.118, 0.133, 22.428], [8.656, 5.456, 12.732], [0.023, 1.718, 15.719], [6.309, 3.061, 19.85], [2.868, 2.712, 23.537], [5.388, 5.584, 12.517], [0.704, 6.158, 14.732], [0.69, 3.779, 16.221], [6.322, 4.436, 18.453], [3.373, 4.892, 9.204], [3.313, 10.068, 15.462], [9.826, 4.841, 18.187], [0.669, 7.909, 19.651], [2.918, 7.512, 15.995], [3.617, 1.25, 15.859], [9.5, 6.122, 14.193], [3.944, 5.324, 16.008], [4.668, 6.626, 10.672], [2.942, 2.524, 14.882], [7.696, 6.536, 17.656], [6.791, 1.388, 17.066], [10.006, 9.299, 15.817], [6.14, 4.997, 15.323], [9.109, 8.561, 18.228], [1.384, 8.376, 14.636], [9.825, 0.403, 16.54], [3.672, 4.548, 13.883]]}, "structure_after_r2SCAN": {"cell_angstrom": [10.5, 10.5, 29.0], "elements": "O O Si O Si O O O O O Si Si O O O O O O O Si O O Si O O O O O Si O O O O Si O Si O Si O O Si O O O Si O O O Si O Si Si Si Si Si O O O O O O O O O Si Si Si Si O Si O Si Hf O O O Hf Hf O O O O O O Hf Hf O O O O O O O O O O O O O O O Hf Hf O O Hf Hf O O Hf Hf O O O Hf O O Hf Hf Hf O Hf O O O O O Hf O O Hf Hf O Hf O O O O Hf Hf O O Hf Hf Pm O Pm O O O O O O Ge Ge Pm O O O Ge O O O Pm Ge O", "tags": "0001001101111000001110110011010100000101011001001011111111001111100000001122122121212221211112212222221121111222212211221121211222112111121211121111111111111111111111", "positions_angstrom": [[3.497, 2.172, 6.132], [4.709, 10.22, 8.459], [0.591, 2.062, 8.494], [7.395, 2.532, 9.099], [2.102, 1.363, 6.142], [1.678, 7.81, 5.034], [0.71, 1.984, 10.107], [3.315, 4.042, 11.602], [9.574, 1.588, 8.15], [8.559, 0.574, 10.384], [6.804, 3.933, 9.534], [9.258, 4.996, 11.243], [5.453, 3.778, 10.417], [1.025, 2.388, 5.477], [9.637, 4.157, 6.225], [4.038, 8.484, 5.686], [7.383, 0.137, 8.101], [5.687, 0.768, 6.292], [9.823, 7.646, 12.792], [3.803, 3.657, 10.136], [10.046, 5.953, 10.194], [10.448, 8.305, 8.767], [4.504, 1.057, 9.424], [7.861, 4.591, 10.534], [1.365, 6.654, 7.415], [8.922, 6.267, 7.846], [8.436, 7.851, 10.386], [2.312, 7.476, 9.633], [2.509, 8.99, 5.792], [8.489, 9.733, 12.493], [2.26, 10.498, 5.267], [3.322, 2.05, 10.016], [4.19, 7.248, 8.063], [8.236, 1.189, 8.969], [9.948, 6.637, 5.499], [6.011, 10.142, 7.433], [7.526, 5.428, 5.805], [3.668, 6.528, 9.423], [5.747, 3.474, 6.207], [7.141, 1.484, 12.485], [4.978, 2.168, 6.746], [4.814, 7.053, 17.196], [10.328, 3.879, 11.623], [4.911, 2.234, 8.39], [9.001, 5.64, 6.354], [6.948, 7.765, 12.615], [5.216, 6.1, 6.167], [1.629, 1.094, 7.691], [0.486, 2.413, 11.661], [0.963, 3.523, 7.854], [5.715, 8.505, 13.48], [9.406, 7.105, 9.232], [5.582, 0.984, 12.303], [3.215, 3.136, 13.084], [8.461, 8.18, 12.024], [4.51, 7.455, 13.431], [6.024, 8.713, 15.085], [1.788, 2.393, 12.586], [6.573, 4.87, 8.26], [2.074, 9.091, 7.345], [4.539, 2.076, 12.88], [5.419, 0.74, 10.699], [9.883, 1.457, 12.397], [5.401, 10.012, 12.946], [8.504, 0.74, 11.976], [6.244, 4.941, 6.653], [4.938, 7.596, 6.695], [1.471, 7.997, 8.34], [6.199, 8.6, 6.967], [1.042, 6.544, 5.816], [1.518, 5.007, 5.532], [0.704, 3.779, 6.252], [9.868, 3.712, 19.617], [4.31, 0.083, 20.045], [6.249, 6.579, 21.853], [9.749, 4.056, 21.663], [9.87, 9.745, 19.373], [7.999, 5.464, 22.145], [7.995, 9.343, 23.599], [2.461, 4.748, 17.445], [6.249, 4.055, 21.661], [4.911, 0.67, 16.071], [2.749, 6.579, 21.854], [6.171, 1.3, 18.526], [4.498, 5.465, 22.145], [0.997, 0.216, 22.131], [8.002, 6.904, 23.665], [8.127, 2.797, 19.644], [9.748, 1.336, 21.845], [4.517, 8.0, 19.676], [8.325, 5.397, 20.044], [3.04, 9.656, 17.996], [6.918, 2.761, 16.194], [4.496, 9.344, 23.602], [4.499, 6.903, 23.668], [2.485, 1.681, 17.152], [6.246, 9.307, 21.649], [4.497, 4.09, 23.614], [9.749, 6.582, 21.843], [4.496, 1.648, 23.659], [9.749, 9.31, 21.647], [6.249, 8.054, 23.235], [2.658, 4.358, 19.381], [4.442, 5.327, 19.984], [2.749, 9.305, 21.648], [2.741, 1.22, 19.034], [9.078, 6.672, 18.763], [8.494, 7.377, 14.977], [7.211, 7.74, 19.558], [0.997, 5.464, 22.144], [9.749, 8.052, 23.23], [0.999, 4.09, 23.616], [0.998, 1.648, 23.662], [8.015, 10.356, 20.026], [2.749, 8.053, 23.236], [2.748, 1.331, 21.843], [1.264, 2.742, 19.38], [4.216, 8.941, 16.426], [9.748, 2.798, 23.243], [6.248, 2.797, 23.241], [7.861, 0.218, 16.277], [7.744, 8.52, 16.326], [7.997, 4.09, 23.617], [6.087, 9.258, 17.549], [2.747, 4.055, 21.66], [4.014, 2.745, 19.418], [10.052, 0.686, 18.044], [4.497, 0.215, 22.129], [0.994, 6.903, 23.665], [6.248, 1.331, 21.847], [5.745, 6.541, 18.853], [6.161, 9.61, 19.514], [7.998, 1.648, 23.663], [2.59, 8.672, 19.675], [1.305, 10.47, 19.987], [8.99, 4.772, 15.178], [0.931, 5.243, 20.056], [0.997, 9.343, 23.601], [7.282, 4.719, 16.228], [7.998, 0.218, 22.13], [8.607, 5.494, 12.647], [-0.338, 2.119, 15.666], [6.172, 3.132, 19.562], [2.748, 2.797, 23.239], [5.309, 5.557, 12.464], [0.628, 6.144, 14.649], [0.561, 4.075, 16.055], [6.202, 4.511, 18.171], [3.383, 4.882, 9.139], [2.852, 10.12, 15.088], [9.775, 4.857, 17.911], [0.639, 8.006, 19.364], [2.783, 7.684, 15.766], [3.21, 1.23, 15.644], [9.432, 6.192, 14.077], [3.756, 5.658, 15.721], [4.675, 6.611, 10.634], [2.847, 2.652, 14.756], [7.58, 6.553, 17.34], [6.457, 1.224, 16.79], [10.096, 9.627, 15.569], [5.979, 5.315, 15.007], [9.069, 8.592, 17.924], [1.162, 8.482, 14.462], [9.687, 0.637, 16.333], [3.645, 4.599, 13.759]]}, "notes_on_the_results": {"known_limit": "Where our DFT code holds a lanthanide's 4f shell in the core, it uses pslibrary's PAW files with an added f projector. That projector was set by agreement with VASP, so a repeat in VASP isn't wholly independent. "}, "run_times": ["melt and quench of 2 cells with the learned potential PET-MAD, 64 runs (166 atoms): 2,229 to 7,440 s each on 4 vCPUs (AMD EPYC, Intel Xeon).", "r²SCAN relaxation in our DFT code, 127 runs (166 atoms): 146 to 2,264 s each on 16 vCPUs (AMD EPYC, Intel Xeon).", "HSE06 single point in our DFT code, 4 runs (166 atoms): 524 to 1,050 s each on 16 vCPUs (AMD EPYC, Intel Xeon)."]}